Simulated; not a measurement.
{"formula": "Ta4Fe2N", "space_group": "Fd-3m", "property": "shifts of the vibrations at Γ with pressure", "method": {"name": "harmonic modes at Γ, from force constants by displacements in r²SCAN, in cells with 2% less and more volume, with the shape and atoms relaxed, in the same magnetic order", "program": "The DFT code, with our own scripts for the modes and their slopes", "known_error": "In our only test on a metal, Sb, the slope was nearly twice the measured one, while in 14 insulators without moments, half of 62 measured slopes, all under 10 cm⁻¹ per GPa, were met within 0.4."}, "notes": ["A Grüneisen parameter is −d ln ν/d ln V, and a slope is that times the frequency over the bulk modulus, both at zero pressure and 0 K.", "In our tests, two codes' Grüneisen parameters differed by up to 0.15 for lines above 170 cm⁻¹, and mostly by up to 0.4 for those from 90 to 150, and none under 90 was compared. For a line near 90 cm⁻¹ that pressure softens fast, they were −5.9 and −4.4.", "In our tests on 20 non-magnetic metals in r²SCAN, 1.5 times the k-points along each axis changed the highest line's Grüneisen parameter by 3% or less in 18, and by 10 and 14% in the other two.", "The k-points can move a metal's low modes far: in our tests a denser mesh raised one by half in one metal, and made a large imaginary one real in another.", "The values leave out spin–orbit coupling.", "The remaining notes are on the crystal's structure and ground state.", "r²SCAN can give a metal moments that are too large, or that the real one lacks, and can choose the wrong order."], "caution": "Some of these results are doubtful; see the notes after them.", "values": {"highest_mode_slope_cm-1_per_GPa": 4.0, "highest_mode_gruneisen_parameter": 1.65, "least_gruneisen_parameter_of_modes_from_50_cm-1": 1.1, "modes": [{"frequency_cm-1": 85, "symmetry": "Eu", "allowed_in": "neither Raman nor infrared", "gruneisen_parameter": 1.1, "slope_cm-1_per_GPa": 0.4, "kinetic_energy_and_motion": "Ta 98%"}, {"frequency_cm-1": 106, "symmetry": "T1u", "allowed_in": "infrared", "gruneisen_parameter": 1.3, "slope_cm-1_per_GPa": 0.6, "kinetic_energy_and_motion": "Ta 78%, Fe 21%"}, {"frequency_cm-1": 114, "symmetry": "T2u", "allowed_in": "neither Raman nor infrared", "gruneisen_parameter": 1.1, "slope_cm-1_per_GPa": 0.5, "kinetic_energy_and_motion": "Ta 95%"}, {"frequency_cm-1": 119, "symmetry": "Eg", "allowed_in": "Raman", "gruneisen_parameter": 1.1, "slope_cm-1_per_GPa": 0.6, "kinetic_energy_and_motion": "Ta 100%"}, {"frequency_cm-1": 122, "symmetry": "T1g", "allowed_in": "neither Raman nor infrared", "gruneisen_parameter": 1.3, "slope_cm-1_per_GPa": 0.7, "kinetic_energy_and_motion": "Ta 97%"}, {"frequency_cm-1": 124, "symmetry": "T2g", "allowed_in": "Raman", "gruneisen_parameter": 1.1, "slope_cm-1_per_GPa": 0.6, "kinetic_energy_and_motion": "Ta 97%"}, {"frequency_cm-1": 135, "symmetry": "Eu", "allowed_in": "neither Raman nor infrared", "gruneisen_parameter": 1.1, "slope_cm-1_per_GPa": 0.6, "kinetic_energy_and_motion": "Ta 84%, Fe 16%"}, {"frequency_cm-1": 137, "symmetry": "T1g", "allowed_in": "neither Raman nor infrared", "gruneisen_parameter": 2.6, "slope_cm-1_per_GPa": 1.5, "kinetic_energy_and_motion": "Ta 99%"}, {"frequency_cm-1": 137, "symmetry": "T1u", "allowed_in": "infrared", "gruneisen_parameter": 1.4, "slope_cm-1_per_GPa": 0.8, "kinetic_energy_and_motion": "Ta 92%"}, {"frequency_cm-1": 138, "symmetry": "T2u", "allowed_in": "neither Raman nor infrared", "gruneisen_parameter": 1.6, "slope_cm-1_per_GPa": 0.9, "kinetic_energy_and_motion": "Ta 87%"}, {"frequency_cm-1": 142, "symmetry": "T1u", "allowed_in": "infrared", "gruneisen_parameter": 1.1, "slope_cm-1_per_GPa": 0.7, "kinetic_energy_and_motion": "Ta 97%"}, {"frequency_cm-1": 144, "symmetry": "T2g", "allowed_in": "Raman", "gruneisen_parameter": 1.5, "slope_cm-1_per_GPa": 0.9, "kinetic_energy_and_motion": "Ta 81%, Fe 19%"}, {"frequency_cm-1": 154, "symmetry": "A2u", "allowed_in": "neither Raman nor infrared", "gruneisen_parameter": 1.4, "slope_cm-1_per_GPa": 0.9, "kinetic_energy_and_motion": "Ta 86%"}, {"frequency_cm-1": 160, "symmetry": "A2u", "allowed_in": "neither Raman nor infrared", "gruneisen_parameter": 1.5, "slope_cm-1_per_GPa": 1.0, "kinetic_energy_and_motion": "Ta 95%"}, {"frequency_cm-1": 164, "symmetry": "A1g", "allowed_in": "Raman", "gruneisen_parameter": 1.2, "slope_cm-1_per_GPa": 0.8, "kinetic_energy_and_motion": "Ta 100%"}, {"frequency_cm-1": 171, "symmetry": "T1u", "allowed_in": "infrared", "gruneisen_parameter": 1.81, "slope_cm-1_per_GPa": 1.3, "kinetic_energy_and_motion": "Ta 97%"}, {"frequency_cm-1": 176, "symmetry": "T2u", "allowed_in": "neither Raman nor infrared", "gruneisen_parameter": 1.41, "slope_cm-1_per_GPa": 1.0, "kinetic_energy_and_motion": "Ta 97%"}, {"frequency_cm-1": 198, "symmetry": "T2g", "allowed_in": "Raman", "gruneisen_parameter": 1.91, "slope_cm-1_per_GPa": 1.6, "kinetic_energy_and_motion": "Ta 90%"}, {"frequency_cm-1": 214, "symmetry": "T2g", "allowed_in": "Raman", "gruneisen_parameter": 1.55, "slope_cm-1_per_GPa": 1.4, "kinetic_energy_and_motion": "Fe 69%, Ta 31%"}, {"frequency_cm-1": 220, "symmetry": "T1u", "allowed_in": "infrared", "gruneisen_parameter": 1.58, "slope_cm-1_per_GPa": 1.4, "kinetic_energy_and_motion": "Fe 83%, Ta 17%"}, {"frequency_cm-1": 231, "symmetry": "Eg", "allowed_in": "Raman", "gruneisen_parameter": 1.38, "slope_cm-1_per_GPa": 1.3, "kinetic_energy_and_motion": "Fe 100%"}, {"frequency_cm-1": 232, "symmetry": "T1g", "allowed_in": "neither Raman nor infrared", "gruneisen_parameter": 1.42, "slope_cm-1_per_GPa": 1.4, "kinetic_energy_and_motion": "Fe 96%"}, {"frequency_cm-1": 252, "symmetry": "T2g", "allowed_in": "Raman", "gruneisen_parameter": 1.36, "slope_cm-1_per_GPa": 1.4, "kinetic_energy_and_motion": "Fe 99%"}, {"frequency_cm-1": 254, "symmetry": "A2u", "allowed_in": "neither Raman nor infrared", "gruneisen_parameter": 1.64, "slope_cm-1_per_GPa": 1.7, "kinetic_energy_and_motion": "Fe 81%, Ta 19%"}, {"frequency_cm-1": 257, "symmetry": "A1g", "allowed_in": "Raman", "gruneisen_parameter": 1.59, "slope_cm-1_per_GPa": 1.7, "kinetic_energy_and_motion": "Fe 100%"}, {"frequency_cm-1": 261, "symmetry": "T2u", "allowed_in": "neither Raman nor infrared", "gruneisen_parameter": 1.34, "slope_cm-1_per_GPa": 1.4, "kinetic_energy_and_motion": "Fe 82%, Ta 18%"}, {"frequency_cm-1": 264, "symmetry": "Eu", "allowed_in": "neither Raman nor infrared", "gruneisen_parameter": 1.69, "slope_cm-1_per_GPa": 1.8, "kinetic_energy_and_motion": "Fe 82%, Ta 18%"}, {"frequency_cm-1": 275, "symmetry": "T1u", "allowed_in": "infrared", "gruneisen_parameter": 1.59, "slope_cm-1_per_GPa": 1.8, "kinetic_energy_and_motion": "Fe 71%, Ta 29%"}, {"frequency_cm-1": 535, "symmetry": "T2u", "allowed_in": "neither Raman nor infrared", "gruneisen_parameter": 1.88, "slope_cm-1_per_GPa": 4.2, "kinetic_energy_and_motion": "N 96%; stretches Ta–N"}, {"frequency_cm-1": 540, "symmetry": "T1u", "allowed_in": "infrared", "gruneisen_parameter": 1.93, "slope_cm-1_per_GPa": 4.3, "kinetic_energy_and_motion": "N 95%; stretches Ta–N"}, {"frequency_cm-1": 572, "symmetry": "T1u", "allowed_in": "infrared", "gruneisen_parameter": 1.7, "slope_cm-1_per_GPa": 4.0, "kinetic_energy_and_motion": "N 99%; stretches Ta–N"}, {"frequency_cm-1": 579, "symmetry": "A2u", "allowed_in": "neither Raman nor infrared", "gruneisen_parameter": 1.71, "slope_cm-1_per_GPa": 4.1, "kinetic_energy_and_motion": "N 100%; stretches Ta–N"}, {"frequency_cm-1": 585, "symmetry": "Eu", "allowed_in": "neither Raman nor infrared", "gruneisen_parameter": 1.65, "slope_cm-1_per_GPa": 4.0, "kinetic_energy_and_motion": "N 99%; stretches Ta–N"}], "bulk_modulus_GPa": 241}, "structure": {"origin_choice": 2, "cell": {"a": 11.626}, "sites": [["Ta", "16c", 0, 0, 0], ["Ta", "48f", 0.439, 0.125, 0.125], ["Fe", "32e", 0.2071, 0.2071, 0.2071], ["N", "16d", 0.5, 0.5, 0.5]], "relaxed_in": "r²SCAN", "starting_structure": "a calculated one from the Materials Project"}, "ground_state": {"method": "r²SCAN", "program": "dft", "energy_above_hull_meV_per_atom": 0, "magnetic_order": "ferromagnetic"}, "notes_on_the_results": {"notes": ["If it's really a metal, free electrons largely hide the infrared lines.", "A separate calculation of its harmonic spectrum, by frozen waves, found no imaginary mode at its own wavevectors."]}, "run_times": {"this_property": ["r²SCAN relaxation in a fixed cell, 3 runs (28 atoms, 6×6×6 k-mesh, spin-polarised): from 38 s (3 steps) to 58 s (4 steps) on 16 vCPUs (AMD EPYC), summing to 2.4 min.", "r²SCAN finite-difference Γ-point phonons with their ground state, 3 runs (28 atoms, 6×6×6 k-mesh, spin-polarised): 19 to 20 min each on 16 vCPUs (AMD EPYC), summing to 59 min.", "Together these used 16 vCPU-hours."]}}